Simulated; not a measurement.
{"formula": "TaCoP", "space_group": "Pnma", "property": "magnetocrystalline anisotropy and orbital moments", "method": {"name": "r²SCAN with spin–orbit coupling, in the projected form, by second variation, summed by tetrahedra, without the spins' canting", "program": "dft", "known_error": "On 20 ferromagnetic metals in our tests, given their measured structures and orders, it had the measured easy direction for 16 and the anisotropy constant within a factor of two for 10, but another order can reverse its sign. r²SCAN has no unique form for spins that can tilt. On 60 random magnets with small cells, in the DFT code but with smearing, older PAW data and coarser k-meshes, the spin–orbit part in its multicollinear form, which we trust less, differed from the projected form's by a median of 21%, and had the other sign for 6."}, "notes": ["The anisotropy field is 2K/M, the magnetic hardness is √(K/μ₀M²), and the bound on the energy product is for a coercivity as large as that field.", "With so heavy an element, second variation can be a third off a self-consistent result.", "The anisotropy is for 0 K, and includes the dipolar energy. We haven't tested the orbital moments against measurements.", "The remaining notes are on the crystal's structure and ground state.", "r²SCAN can give a metal moments that are too large, or that the real one lacks, and can choose the wrong order."], "values": {"anisotropy_constant_MJ_per_m3": 0.8, "anisotropy_energy_meV_per_magnetic_atom": 0.19, "easy_axis": "c", "hard_axis": "a", "direction_is_clear_of_the_k_point_error": true, "anisotropy_field_T": 8.7, "magnetic_hardness_parameter": 4.32, "bound_on_the_energy_product_kJ_per_m3": 11, "spin_magnetisation_T": 0.23, "orbital_moments_μB": {"spins along c": {"Ta": -0.02, "Co": 0.047}, "spins along b": {"Ta": -0.024, "Co": 0.05}}}, "structure": {"cell": {"a": 6.073, "b": 3.566, "c": 6.94}, "sites": [["Ta", "4c", 0.0223, 0.25, 0.1716], ["Co", "4c", 0.1439, 0.25, 0.5656], ["P", "4c", 0.2795, 0.25, 0.8796]], "relaxed_in": "r²SCAN", "starting_structure": "a calculated one from the Materials Project"}, "ground_state": {"method": "r²SCAN", "program": "dft", "energy_above_hull_meV_per_atom": 0, "magnetic_order": "ferromagnetic"}, "notes_on_the_results": {"notes": ["Spin–orbit coupling is added to the collinear state by second variation. In r²SCAN the spin moments within atomic spheres are Ta 0.05, Co 0.73 μB.", "The easiest direction is c. Spins along b cost 0.188 meV per magnetic atom more, and along a, the hardest, 0.218. The barrier between the first two is K = 0.80 MJ/m³, to within about 0.08 from the k-points and how they are summed.", "In meV per magnetic atom, the energy along b less that along c is made of +0.186 from spin–orbit coupling in second variation with smearing, +0.004 from removing the smearing and −0.001 from the dipolar fields between the atoms (without a sample's shape). Half the change in each element's spin–orbit energy is Ta −0.017, Co +0.197, P +0.004. That splits what two elements cause together equally between them, and would add up to the first part if second order were exact.", "Orbital moments are means over a site's atoms, projected on orthogonalised (Löwdin) atomic orbitals, in second variation, and positive where parallel to the atom's spin.", "The dipolar part is summed over the spin density of the run without spin–orbit coupling. It leaves out each atom's field on itself, taking an atom to be all the points that lie nearest to it.", "In its projected form, r²SCAN sees the spin density only along the direction that is being tested, so a tilt of the spins away from that direction has no exchange field. Symmetry lets the spins cant when they lie along some of these directions. The projected form leaves out the energy of that canting, which can exceed the whole anisotropy, and reverse its sign.", "The finest k-mesh has 2,048 points. The directions' energies are summed on it by tetrahedra, which have no smearing but converge more slowly with the k-mesh. The density, the spin and orbital moments and the elements' shares have a Gaussian smearing of 0.1 eV. The PAW data and the cutoff, of 561 eV, are the defaults of the DFT code."]}, "run_times": {"this_property": ["r²SCAN single point (12 atoms, 256 k-points, spin-polarised): 36 s on 4 vCPUs (Intel Xeon).", "NumPy and SciPy, dipolar sum over the spin density: 5 s on 4 vCPUs (Intel Xeon).", "r²SCAN single point with force-theorem magnetic anisotropy, continued from the converged state (12 atoms, 256 k-points, 2,048-point k-mesh for the non-self-consistent bands, spin-polarised): 8.1 min on 4 vCPUs (Intel Xeon).", "Together these used 35 vCPU-minutes."]}}